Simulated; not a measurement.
{"material": "amorphous SiO₂/largely crystalline HfO₂ with an oxide layer of 75% Zr and 25% Sn", "family": "dipole layers between amorphous silica and largely crystalline hafnia", "design": {"dopant": "Zr", "codopant": "Sn", "share": 25}, "added_cations_1e14_per_cm2": {"Sn": 1.81, "Zr": 5.44}, "method": "Learned potentials made this structure. NEP89 quenched the two films, and PET-MAD relaxed them, and then, with every mass set to 25 u, melted the middle of the stack at 5000 K, held it at 3200 K for 4.5 ps, cooled it to 1400 K in 9 ps and then to 100 K, and relaxed it. r²SCAN at 500 eV (PAW, Γ point, dipole correction) then relaxed it for up to 12 steps, towards 0.12 eV/Å. Atoms tagged 0 stayed where the potentials put them, and those tagged 2 moved as one body. The undoped stacks' and crystalline oxides' values were calculated beforehand in the DFT code, with the same PAW files. A threshold shift is the vacuum step of a blank, which is the same stack with a layer of HfO₂, less this stack's.", "check_against_measurements": "This method missed its check: for six elements, differences between mean shifts were 0.32 V off, where 0.25 was allowed and predicting no change gives 0.44. That supports a large change's direction, and not its size. The other quantities are unchecked. No measured shift was compared for Sn. No measured shift was compared for Zr.", "limits": "There is no silicon channel, gate metal or fixed charge, and the layer was put at the interface by hand. The potentials have no explicit long-range electrostatics. PET-MAD's energies favour large dipoles more than r²SCAN's do, so it probably exaggerates differences between layers. The slab's free faces can set its gap. The melt's height is fixed by an assumed volume for each oxide, which the added thickness mostly repeats.", "note": "This is one small glass. Its step scatters from glass to glass by 0.6 to 1.2 V, depending on the layer, so only the mean of many is a prediction. A state's shares are as the DFT code divides it among the atoms, and another division would give other shares.", "zero_of_the_shifts": "The blank only adds HfO₂ to HfO₂, which should shift nothing, yet its vacuum step lies 0.26 ± 0.05 V from that of the stack with no layer, for an unknown cause. So the zero of these shifts is unsure by about that much, and those from the blank were mostly more negative than the measured ones. This layer's mean shift is negative from the blank and positive from the stack with no layer, so the calculation doesn't show which way it moves a threshold.", "threshold_shift_of_all_cells_V": {"mean": -0.15, "standard_error": 0.069, "cells": 124, "mean_from_the_stack_with_no_layer": 0.107}, "r2SCAN": {"vacuum_step_hafnia_less_silica_eV": -2.24, "slab_gap_eV": 3.45, "highest_filled_state_shares": {"O": 0.95, "Si": 0.03, "Hf": 0.0, "Zr": 0.02, "Sn": 0.0}, "lowest_empty_state_shares": {"O": 0.52, "Si": 0.01, "Hf": 0.04, "Zr": 0.06, "Sn": 0.38}, "threshold_shift_V": 0.617, "largest_force_left_eV_per_angstrom": 0.089, "dopants": {"Sn": {"effective_coordination_number": 4.26, "oxygen_bond_angstrom": 1.968, "share_of_its_oxygens_on_Si": 0.22, "share_of_its_oxygens_on_Hf": 0.33}, "Zr": {"effective_coordination_number": 5.07, "oxygen_bond_angstrom": 2.067, "share_of_its_oxygens_on_Si": 0.39, "share_of_its_oxygens_on_Hf": 0.35}}, "Si_O_Si_bridges": 43, "oxygens_on_one_Si": 10, "O_O_bonds": 0}, "structure_from_the_learned_potentials": {"cell_angstrom": [10.5, 10.5, 29.0], "elements": "O Si O Si O O O Si Si Si Si O O O O O O O Si O O O O O O O O Si Si O O O Si Si Si Si O O O O O Si O Si Si O O Si O O O Si Si Si O O Si O O O O O O O O O O Si Si O O Si O O O O Hf O Hf O Hf O O O O O O O Hf O O O O Hf O Hf Hf Hf Hf Hf O O O O O O O O Hf Hf O O O O O O O O Hf Hf O O Hf O Hf O O Hf O Hf O Hf O O Hf O Hf O Hf Hf O Hf O O O O Zr O O O Sn O O O O O Sn O O Zr Zr O O Zr Zr O O Zr", "tags": "111000110111011110001100110111010010110011110001111000000001000001000001122112111111121221121221221122221211112111222112122222222112112122121122111111111111111111111111", "positions_angstrom": [[8.059, 6.109, 12.539], [1.642, 4.094, 14.047], [6.666, 2.31, 10.022], [8.991, 2.382, 6.269], [5.299, 9.043, 7.168], [9.316, 6.219, 5.183], [1.923, 2.93, 12.958], [9.344, 1.191, 11.288], [4.609, 7.704, 7.751], [3.742, 6.429, 13.363], [6.932, 2.512, 11.63], [1.921, 9.766, 9.917], [9.418, 9.768, 7.53], [0.391, 1.545, 11.284], [7.519, 5.17, 9.933], [3.483, 6.586, 11.742], [4.244, 5.193, 9.558], [3.86, 3.095, 8.056], [1.38, 1.75, 6.628], [6.755, 5.609, 5.176], [2.766, 5.236, 13.906], [4.494, 7.742, 9.368], [10.026, 8.776, 5.182], [5.055, 3.831, 5.917], [6.442, 4.021, 12.008], [8.833, 0.911, 9.766], [8.08, 2.36, 7.623], [4.467, 6.532, 10.455], [0.831, 5.609, 9.982], [1.626, 7.041, 9.73], [10.437, 7.407, 7.381], [8.559, 2.519, 11.823], [5.292, 5.45, 5.849], [2.692, 6.386, 6.2], [2.549, 0.673, 9.346], [8.342, 5.941, 8.809], [5.91, 6.58, 11.174], [9.901, 5.638, 9.257], [0.071, 2.704, 6.541], [8.96, 0.892, 5.564], [1.804, 4.377, 9.542], [1.819, 1.58, 12.028], [0.472, 5.521, 11.551], [1.122, 8.451, 10.418], [9.948, 10.167, 6.032], [8.339, 5.241, 7.368], [8.464, 3.611, 5.35], [7.569, 1.497, 8.924], [8.981, 10.469, 12.295], [6.416, 1.29, 12.584], [1.303, 3.589, 15.586], [4.161, 2.634, 6.534], [5.199, 0.071, 7.683], [8.218, 5.172, 5.749], [0.951, 0.298, 6.03], [2.693, 2.35, 5.862], [10.4, 7.28, 5.75], [2.547, 5.174, 7.293], [3.906, 0.121, 8.661], [10.134, 8.714, 9.829], [8.208, 7.57, 8.65], [5.4, 6.366, 7.216], [3.919, 6.022, 5.166], [6.625, 0.3, 8.391], [1.715, 1.569, 8.191], [2.814, 1.557, 10.712], [4.995, 1.237, 6.557], [9.597, 8.398, 8.38], [3.162, 4.442, 8.621], [3.12, 7.67, 7.094], [1.366, 6.71, 5.348], [7.004, 5.443, 11.446], [7.803, 4.589, 18.012], [1.815, 9.768, 23.83], [1.816, 6.27, 23.834], [0.076, 6.255, 20.046], [3.909, 4.597, 19.747], [1.813, 2.767, 23.83], [6.533, 9.69, 18.626], [0.506, 6.321, 16.575], [3.881, 1.001, 19.694], [2.467, 7.976, 18.209], [2.818, 2.771, 19.963], [2.794, 6.274, 20.018], [5.583, 2.779, 16.601], [4.22, 4.52, 21.821], [7.85, 8.222, 18.026], [9.469, 4.526, 21.819], [2.965, 8.019, 23.406], [5.343, 9.804, 20.23], [5.023, 0.494, 18.011], [9.473, 8.018, 21.821], [1.166, 9.517, 16.27], [2.962, 1.018, 23.403], [6.74, 1.021, 22.017], [1.356, 6.288, 18.451], [0.379, 9.768, 22.301], [5.63, 6.27, 22.305], [3.92, 7.976, 19.743], [9.146, 8.078, 19.702], [9.466, 1.024, 21.818], [1.495, 4.52, 22.016], [9.506, 9.772, 23.769], [9.504, 2.772, 23.77], [5.328, 6.337, 20.188], [9.508, 6.27, 23.776], [10.401, 4.288, 18.049], [2.824, 9.78, 19.896], [1.394, 9.758, 18.365], [9.126, 4.562, 19.647], [6.744, 4.521, 22.015], [10.427, 8.2, 18.149], [0.129, 2.704, 20.124], [6.855, 0.571, 15.469], [4.216, 1.019, 21.82], [7.067, 6.269, 23.833], [4.257, 9.771, 23.778], [2.431, 4.544, 18.228], [6.5, 3.077, 18.347], [8.211, 1.02, 23.402], [5.293, 8.084, 18.263], [4.257, 6.267, 23.774], [8.216, 8.019, 23.405], [1.5, 8.019, 22.014], [2.962, 4.517, 23.404], [7.063, 2.772, 23.832], [6.747, 8.018, 22.016], [5.626, 2.771, 22.304], [7.066, 9.768, 23.831], [9.15, 1.062, 19.742], [2.39, 1.084, 18.125], [5.628, 9.769, 22.305], [8.077, 2.815, 19.845], [8.042, 9.82, 20.023], [0.377, 2.77, 22.301], [8.059, 6.339, 19.78], [8.214, 4.52, 23.404], [1.491, 1.019, 22.014], [1.377, 2.808, 18.515], [0.379, 6.271, 22.305], [5.346, 2.671, 20.011], [6.559, 6.381, 18.23], [4.222, 8.025, 21.823], [4.253, 2.769, 23.773], [6.531, 6.446, 16.286], [7.61, 1.012, 18.094], [2.179, 9.388, 14.385], [0.55, 7.952, 14.353], [1.969, 0.304, 13.008], [0.184, 4.905, 13.934], [4.995, 1.043, 16.061], [8.97, 2.872, 15.783], [5.272, 4.718, 18.308], [0.847, 8.18, 11.975], [5.25, 5.982, 13.721], [10.25, 1.067, 17.958], [6.934, 6.706, 14.401], [3.343, 7.85, 14.023], [8.933, 6.545, 14.97], [8.78, 1.066, 16.406], [10.203, 6.689, 12.909], [9.081, 9.931, 15.258], [6.885, 8.547, 13.7], [10.048, 8.152, 16.028], [10.022, 4.639, 15.907], [0.112, 9.87, 20.078], [3.69, 10.477, 15.22], [7.496, 10.343, 13.604]]}, "structure_after_r2SCAN": {"cell_angstrom": [10.5, 10.5, 29.0], "elements": "O Si O Si O O O Si Si Si Si O O O O O O O Si O O O O O O O O Si Si O O O Si Si Si Si O O O O O Si O Si Si O O Si O O O Si Si Si O O Si O O O O O O O O O O Si Si O O Si O O O O Hf O Hf O Hf O O O O O O O Hf O O O O Hf O Hf Hf Hf Hf Hf O O O O O O O O Hf Hf O O O O O O O O Hf Hf O O Hf O Hf O O Hf O Hf O Hf O O Hf O Hf O Hf Hf O Hf O O O O Zr O O O Sn O O O O O Sn O O Zr Zr O O Zr Zr O O Zr", "tags": "111000110111011110001100110111010010110011110001111000000001000001000001122112111111121221121221221122221211112111222112122222222112112122121122111111111111111111111111", "positions_angstrom": [[8.106, 6.146, 12.45], [1.727, 4.183, 14.165], [6.655, 2.306, 10.007], [8.991, 2.382, 6.269], [5.299, 9.043, 7.168], [9.316, 6.219, 5.183], [1.966, 2.998, 13.06], [9.388, 1.324, 11.224], [4.609, 7.704, 7.751], [3.83, 6.462, 13.368], [6.916, 2.58, 11.597], [1.915, 9.822, 9.897], [9.418, 9.768, 7.53], [0.409, 1.772, 11.291], [7.509, 5.14, 9.898], [3.513, 6.558, 11.75], [4.248, 5.194, 9.556], [3.86, 3.095, 8.056], [1.38, 1.75, 6.628], [6.755, 5.609, 5.176], [2.9, 5.273, 14.004], [4.475, 7.75, 9.366], [10.026, 8.776, 5.182], [5.055, 3.831, 5.917], [6.415, 4.075, 11.975], [8.89, 1.011, 9.714], [8.08, 2.36, 7.623], [4.472, 6.535, 10.444], [0.846, 5.622, 9.964], [1.652, 7.044, 9.671], [10.437, 7.407, 7.381], [8.541, 2.602, 11.79], [5.292, 5.45, 5.849], [2.692, 6.386, 6.2], [2.566, 0.715, 9.339], [8.342, 5.941, 8.809], [5.939, 6.619, 11.112], [9.897, 5.65, 9.278], [0.071, 2.704, 6.541], [8.96, 0.892, 5.564], [1.805, 4.375, 9.538], [1.85, 1.725, 12.004], [0.515, 5.548, 11.543], [1.167, 8.468, 10.343], [9.948, 10.167, 6.032], [8.339, 5.241, 7.368], [8.464, 3.611, 5.35], [7.57, 1.506, 8.907], [9.037, 10.568, 12.176], [6.385, 1.418, 12.608], [1.405, 3.713, 15.723], [4.161, 2.634, 6.534], [5.199, 0.071, 7.683], [8.218, 5.172, 5.749], [0.951, 0.298, 6.03], [2.693, 2.35, 5.862], [10.4, 7.28, 5.75], [2.547, 5.174, 7.293], [3.906, 0.121, 8.661], [10.154, 8.707, 9.821], [8.208, 7.57, 8.65], [5.4, 6.366, 7.216], [3.919, 6.022, 5.166], [6.625, 0.3, 8.391], [1.715, 1.569, 8.191], [2.833, 1.647, 10.68], [4.995, 1.237, 6.557], [9.597, 8.398, 8.38], [3.162, 4.442, 8.621], [3.12, 7.67, 7.094], [1.366, 6.71, 5.348], [7.014, 5.469, 11.397], [8.116, 5.144, 17.487], [2.05, 10.322, 23.45], [2.051, 6.824, 23.454], [0.317, 6.778, 19.72], [4.144, 5.137, 19.355], [2.048, 3.322, 23.451], [6.786, 10.255, 18.212], [0.54, 6.707, 16.406], [4.114, 1.562, 19.314], [2.74, 8.536, 17.83], [3.072, 3.338, 19.492], [3.056, 6.838, 19.675], [5.797, 3.233, 16.178], [4.455, 5.074, 21.441], [8.148, 8.759, 17.603], [9.704, 5.08, 21.44], [3.201, 8.573, 23.026], [5.601, 10.358, 19.844], [5.247, 1.052, 17.662], [9.708, 8.572, 21.441], [1.284, 9.939, 15.978], [3.197, 1.572, 23.023], [6.976, 1.575, 21.637], [1.613, 6.887, 18.136], [0.615, 10.322, 21.921], [5.866, 6.824, 21.925], [4.171, 8.557, 19.368], [9.365, 8.63, 19.358], [9.701, 1.579, 21.438], [1.73, 5.074, 21.636], [9.741, 10.326, 23.389], [9.739, 3.326, 23.391], [5.574, 6.893, 19.802], [9.743, 6.824, 23.396], [10.577, 4.708, 17.798], [3.055, 10.335, 19.545], [1.612, 10.319, 18.031], [9.352, 5.106, 19.331], [6.98, 5.075, 21.635], [10.712, 8.686, 17.888], [0.392, 3.178, 19.731], [7.002, 0.733, 15.404], [4.451, 1.574, 21.441], [7.302, 6.824, 23.454], [4.492, 10.325, 23.398], [2.675, 5.152, 17.833], [6.76, 3.594, 17.908], [8.447, 1.574, 23.022], [5.563, 8.648, 17.91], [4.492, 6.821, 23.394], [8.451, 8.573, 23.025], [1.735, 8.573, 21.635], [3.197, 5.072, 23.025], [7.299, 3.326, 23.452], [6.982, 8.572, 21.637], [5.862, 3.325, 21.924], [7.301, 10.322, 23.451], [9.404, 1.639, 19.375], [2.635, 1.593, 17.724], [5.863, 10.323, 21.926], [8.29, 3.404, 19.464], [8.275, 10.361, 19.626], [0.612, 3.324, 21.922], [8.29, 6.868, 19.402], [8.449, 5.074, 23.024], [1.726, 1.573, 21.634], [1.655, 3.374, 17.967], [0.614, 6.825, 21.925], [5.604, 3.203, 19.605], [6.767, 6.932, 17.906], [4.457, 8.579, 21.444], [4.489, 3.323, 23.393], [6.549, 6.994, 16.003], [7.862, 1.6, 17.776], [2.392, 9.555, 14.265], [0.69, 8.164, 14.241], [1.997, 0.382, 12.88], [0.323, 5.071, 14.0], [5.172, 1.483, 15.685], [9.013, 3.233, 15.478], [5.561, 5.228, 17.952], [0.953, 8.198, 11.903], [5.347, 5.998, 13.649], [10.47, 1.456, 17.588], [7.008, 6.89, 14.146], [3.484, 7.912, 13.997], [9.006, 6.811, 14.813], [9.01, 1.428, 16.082], [10.327, 6.792, 12.863], [9.204, 10.236, 14.966], [6.928, 8.693, 13.414], [10.143, 8.54, 15.833], [9.89, 5.058, 15.876], [0.339, 10.412, 19.742], [3.904, 10.781, 14.956], [7.567, 10.471, 13.485]]}, "run_times": ["melt and quench of 2 cells with the learned potential PET-MAD, 64 runs (168 atoms): 4,384 to 7,392 s each on 4 vCPUs (AMD EPYC).", "r²SCAN relaxation, 128 runs (168 atoms): 112 to 1,447 s each on 16 vCPUs (AMD EPYC, Intel Xeon).", "HSE06 single point, 4 runs (168 atoms): 461 to 690 s each on 16 vCPUs (AMD EPYC, Intel Xeon)."]}